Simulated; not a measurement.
{"material": "an amorphous solid of 22.0% Ga, 24.0% Sn, 54.0% Te by atoms", "nominal_atomic_percent": {"Ga": 22.0, "Sn": 24.0, "Te": 54.0}, "how_its_cells_were_made": "A learned potential (a NEP) cooled 6 melts of about 100 atoms (starting temperature 1200 K) at 0.7 K/ps, under 0.3 GPa, and another, PET-MAD, annealed them. VASP, in r²SCAN+rVV10 without spin, then relaxed each glass's atoms and volume at 0 K. The melts were cooled under a load, which was chosen to bring six trial glasses near their measured densities. So fast a quench leaves more disorder than a real glass has, and the composition may really crystallise or unmix.", "cell": "Number 4 of 6. One cell's values scatter about the glass's.", "atoms_in_the_cell": {"Ga": 22, "Sn": 24, "Te": 54}, "structure": {"method": "A learned potential's quench, last relaxed in r²SCAN+rVV10 by our DFT code.", "cubic_cell_side_angstrom": 14.885, "positions_angstrom": {"Ga": [[7.72, 10.81, 11.38], [0.4, 5.73, 7.06], [3.64, 7.05, 1.54], [6.84, 7.18, 9.21], [11.75, 3.89, 2.64], [12.09, 4.58, 10.56], [4.08, 10.55, 3.59], [0.69, 6.76, 11.0], [10.91, 10.01, 0.11], [6.85, 7.59, 1.94], [10.02, 3.56, 13.97], [9.1, 6.69, 1.74], [0.33, 2.75, 10.61], [8.92, 11.67, 3.97], [12.44, 4.34, 8.17], [12.34, 12.59, 7.73], [2.44, 14.68, 13.58], [14.46, 12.42, 0.31], [6.16, 13.98, 3.77], [1.87, 14.52, 2.78], [4.12, 1.6, 5.97], [0.33, 5.49, 3.05]], "Sn": [[8.83, 3.65, 4.88], [9.41, 1.75, 10.74], [4.85, 11.46, 7.88], [13.41, 6.73, 14.53], [3.76, 9.16, 10.35], [5.3, 14.03, 10.7], [6.68, 5.53, 13.37], [14.41, 9.57, 8.81], [8.13, 14.53, 7.36], [6.29, 11.91, 0.42], [14.68, 13.54, 10.67], [11.71, 8.97, 4.82], [7.12, 3.01, 7.64], [1.39, 13.49, 6.63], [12.22, 0.92, 5.32], [7.72, 7.6, 5.64], [6.69, 1.51, 0.42], [10.86, 8.6, 8.92], [3.8, 3.46, 1.85], [0.07, 10.66, 12.01], [10.7, 13.59, 11.91], [13.45, 0.83, 1.5], [0.83, 8.63, 4.47], [3.88, 3.6, 9.98]], "Te": [[8.26, 4.32, 0.89], [5.13, 14.4, 13.79], [1.75, 5.35, 0.8], [3.91, 14.61, 7.78], [1.67, 11.64, 9.26], [9.41, 9.77, 6.61], [12.87, 2.25, 11.53], [10.48, 7.47, 14.5], [2.36, 9.3, 2.06], [4.07, 13.0, 2.47], [5.26, 5.86, 3.24], [13.81, 14.72, 8.15], [4.78, 3.4, 13.94], [13.08, 14.18, 13.87], [10.52, 13.45, 5.99], [10.28, 1.71, 3.13], [5.51, 8.39, 7.33], [1.77, 1.26, 4.83], [13.68, 10.86, 6.23], [13.64, 7.51, 2.61], [8.12, 13.12, 10.05], [9.18, 11.61, 13.58], [1.92, 12.13, 13.96], [13.54, 10.01, 14.54], [9.6, 4.61, 11.53], [2.9, 10.66, 5.88], [0.1, 3.24, 7.94], [12.85, 6.53, 6.74], [11.19, 10.94, 2.5], [5.4, 7.89, 14.61], [4.96, 6.24, 10.81], [12.46, 3.75, 0.08], [14.0, 3.32, 3.78], [4.44, 4.04, 7.04], [1.53, 1.28, 0.7], [8.53, 8.41, 10.88], [1.95, 8.5, 12.59], [9.19, 1.03, 13.65], [11.77, 11.36, 10.0], [12.97, 7.02, 11.31], [2.0, 0.6, 11.06], [1.67, 7.39, 8.63], [6.6, 9.8, 3.38], [6.47, 2.08, 10.44], [14.62, 12.99, 2.9], [10.68, 2.63, 7.11], [5.24, 11.04, 12.06], [6.08, 1.63, 4.22], [1.55, 4.55, 12.03], [6.74, 12.45, 5.87], [10.52, 5.93, 3.82], [8.06, 13.6, 1.99], [8.56, 5.61, 8.04], [2.04, 5.95, 5.01]]}}, "density": {"method": "The volume that VASP's r²SCAN+rVV10 gave after the learned potential's quench.", "known_error": "It was about 4% under the measured density in 32 chalcogenide glasses and films.", "g_per_cm3": 5.68}, "thermal_conductivity": {"method": "Calculated by the harmonic theory of Allen and Feldman, in r²SCAN+rVV10 without spin, by our plane-wave PAW DFT code. That relaxed the cell's atoms again at its volume, to 0.003 eV/Å, and found its force constants by perturbation theory, at 420 eV and Γ. They were interpolated to 4×4×4 wavevectors. The long-ranged forces of the Born charges are left out in this cell, where the filled and empty levels at that k-point, which may be a defect's, lie within 0.5 eV, and the levels there are smeared by 0.05 eV. A mode's diffusivity sums its couplings to the others by the heat flux, and we gave that sum's delta function a Gaussian's standard deviation of 0.3 meV, which is four spacings of the lower half of the modes. The modes have Bose–Einstein statistics, and the structure is frozen at every temperature. Anharmonicity, the long free paths of sound waves, any electrons' heat and a film's interfaces are left out.", "known_error": "It usually reads low, and it failed its check on changes. For about 35 chalcogenide glasses and films at room temperature, it gave a median of about 0.75 of the measured value, and 0.6 to 1.15 for eight in ten. Most bulk selenides read about 0.7, as did Ge₂Sb₂Te₅, the best-measured film, while one laboratory's films and two Te-rich glasses mostly read high. It followed the changes among bulk Ge–Ga–Se glasses, but among like tellurides it did worse than assuming none. Other temperatures are unchecked, and many such glasses soften or crystallise below 600 K.", "at_300_k_w_per_m_k": 0.166, "along_x_y_and_z_at_300_k_w_per_m_k": [0.172, 0.17, 0.155], "by_temperature_w_per_m_k": {"100 K": 0.155, "150 K": 0.161, "200 K": 0.164, "250 K": 0.165, "300 K": 0.166, "400 K": 0.166, "500 K": 0.167, "600 K": 0.167}}, "run_times": ["r²SCAN+rVV10 relaxation, perturbation theory and Allen–Feldman sums in our DFT code (100 atoms): 4,139 s on 16 vCPUs (AMD EPYC)."]}